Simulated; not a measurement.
{"formula": "OsBr2Cl2", "space_group": "Cmmm", "property": "band gap", "method": {"name": "HSE06, without phonons or spin–orbit coupling", "program": "dft", "known_error": "In our one test on a magnet of a 4d or 5d metal HSE06's gap was about 2 eV wider than the measured one, and in 44 magnetic insulators of 3d metals it missed by 0.7 eV on average."}, "notes": ["Whether the gap is direct is judged in the zone of the magnetic cell, which is twice as large as the crystal's primitive cell and folds its bands.", "Spin–orbit coupling, which is left out, may change this gap.", "The remaining notes are on the crystal's structure and ground state.", "The magnetic orders were compared without spin–orbit coupling, which is strong on Os, and can change which is lowest.", "r²SCAN+rVV10 can choose the wrong magnetic order, or give one to a crystal that really has none."], "caution": "The crystal's structure or ground state is in some doubt; see the notes after the results.", "structure": {"cell": {"a": 7.929, "b": 8.513, "c": 3.745}, "sites": [["Os", "2a", 0, 0, 0], ["Br", "4j", 0, 0.1978, 0.5], ["Cl", "4g", 0.2862, 0, 0]], "relaxed_in": "r²SCAN+rVV10", "starting_structure": "a calculated one, made by putting other elements into a structure from the Materials Project or the Crystallography Open Database and relaxing it with the learned potential PET-OMat"}, "values": {"band_gap_eV": 1.74, "gap_type": "indirect", "least_direct_gap_eV": 1.9, "band_gap_with_spin_orbit_eV": null}, "ground_state": {"method": "r²SCAN+rVV10", "program": "dft", "energy_above_hull_meV_per_atom": 0, "band_gap_eV": 0.77, "band_gap_with_spin_orbit_eV": 0.73, "magnetic_order": "antiferromagnetic"}, "notes_on_the_results": {"notes": ["HSE06 with spin–orbit coupling isn't set up here for magnets. The change that the coupling makes in r²SCAN+rVV10 would leave a gap of 1.70 eV, but what it does to this partly filled shell there needn't hold in HSE06.", "The remaining notes are on the crystal's structure and ground state.", "By the formula's charges, its Os has four 5d electrons, and in an octahedron spin–orbit coupling usually leaves such an ion with no moment (J = 0). So the real crystal may well have no moments on Os, and no order of them. In our tests K₂OsBr₆ and Ba₂YIrO₆ kept their moments even with the coupling, though both are really non-magnetic (Warzanowski et al., doi:10.1103/PhysRevB.108.125120, 2023; and Hammerath et al., arXiv:1707.06027, 2017)."]}, "run_times": {"this_property": ["HSE06 single point with band energies (10 atoms, 32 k-points, bands at 4 k-points, spin-polarised): 29 s on 16 vCPUs (Intel Xeon)."]}}